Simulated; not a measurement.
{"material": "amorphous Zn₀.₉Zr₀.₁O₁.₁ on 4H-SiC", "family": "amorphous insulators on GaN and silicon carbide", "design": {"channel": "4H-SiC", "host": "Zn", "guest": "Zr", "share": 0.1, "nitrogen": 0}, "what": "one periodic stack of amorphous Zn₀.₉Zr₀.₁O₁.₁ and 4H-SiC(0001), with two interfaces", "formula": "Zn54Zr6C120H24O78Si120", "method": "Quenched from the melt with the learned potential PET-MAD, and partly relaxed in r²SCAN with the channel's inner planes held. The barriers use this stack's line-up, HSE06 edges for the channel, and dielectric-dependent PBE0 edges for the vibrating glass. The channel is two mirrored halves, whose backs are capped with hydrogen and face each other across a gap.", "check_against_measurements": {"summary": "Barriers for holes were compared with 18 photoemission values from three groups, mostly of simple oxides on GaN. A change of insulator within one group's values was 0.63 eV off, against 1.03 eV for predicting no change, but among the metal oxides alone it was hardly better than predicting no change. Barriers for electrons failed the same check (1.6 eV off, no better than no change), and oxynitrides, the interface's own dipole and the other properties are unchecked.", "properties": {"barrier for holes": {"bar": "missed, with an error in a change of 0.63 eV, where 0.5 was allowed and predicting no change gives 1.03", "least_change_taken_as_resolved": "0.65 eV"}}, "failed": {"barrier for electrons": "an error in a change of 1.63 eV, against a bar of 0.50 and 1.60 for predicting no change"}}, "known_limit": "Against 12 measured cases on GaN and SiC, ten of this method's conduction edges were within about 0.8 eV, as often high as low. MgO's was about 3 eV too low, and that of an oxide of Al and Ti 1.5 eV too high. So a change in the barrier for electrons between insulators was no better than predicting none.", "caveats": ["By our own rule, a cell is partly crystallised if its cations' strongest Bragg peak is over half a perfect crystal's. Glassy ones have 0.15 to 0.4 of it, and some lie between.", "The hybrid's gaps of these glasses can miss those of real films by about 2 eV either way. Silica's is 9.9 eV against a measured 8.9 (Afanas'ev and Stesmans, 2000), and MgO's barriers on GaN are 2.3 eV for holes and 0.1 for electrons, against a measured 1.2 and 2.8 (Supardan and colleagues, 2019)."], "quench_ps": 14.4, "partly_crystallised": false, "strongest_bragg_peak_of_the_cations": 0.394, "barriers_ev": {"electrons": -1.554, "holes": 1.738}, "r2scan_gap_at_one_k_point_ev": 1.205, "largest_force_left_ev_angstrom": 0.094, "structure_from_learned_potential": {"lattice_angstrom": [[9.228, 5.328, 0.0], [-9.228, 5.328, 0.0], [0.0, 0.0, 48.041]], "sites_fractional": [["Si", 0.0044, 0.5058, 0.5696], ["Si", 0.1678, 0.8381, 0.5711], ["Si", 0.0023, 0.0065, 0.5714], ["Si", 0.1694, 0.3391, 0.571], ["Si", 0.3369, 0.6729, 0.5712], ["Si", 0.3338, 0.1699, 0.5693], ["Si", 0.5037, 0.508, 0.5708], ["Si", 0.6672, 0.8386, 0.5695], ["Si", 0.5, 0.0036, 0.5713], ["Si", 0.6674, 0.3379, 0.5709], ["Si", 0.8344, 0.6714, 0.5716], ["Si", 0.8376, 0.174, 0.5712], ["C", 0.1701, 0.6728, 0.5575], ["C", 0.3341, 0.0031, 0.5573], ["C", 0.1678, 0.1714, 0.5574], ["C", 0.3359, 0.5052, 0.5579], ["C", 0.5008, 0.8384, 0.5572], ["C", 0.5013, 0.3384, 0.5576], ["C", 0.6696, 0.6718, 0.5574], ["C", 0.8357, 0.0057, 0.5576], ["C", 0.6679, 0.1706, 0.5584], ["C", 0.8349, 0.5044, 0.5578], ["C", 0.0008, 0.8377, 0.5584], ["C", 0.0032, 0.3383, 0.5572], ["Si", 0.1675, 0.6679, 0.5182], ["Si", 0.3333, 0.0001, 0.5181], ["Si", 0.1665, 0.1674, 0.5182], ["Si", 0.3336, 0.5008, 0.5184], ["Si", 0.4998, 0.8342, 0.5181], ["Si", 0.5002, 0.3343, 0.5182], ["Si", 0.6673, 0.6673, 0.5181], ["Si", 0.8339, 0.0011, 0.5183], ["Si", 0.6668, 0.1671, 0.5186], ["Si", 0.8334, 0.5008, 0.5183], ["Si", 0.9999, 0.8339, 0.5186], ["Si", 0.0005, 0.3339, 0.5181], ["C", 0.1667, 0.5, 0.505], ["C", 0.3333, 0.8333, 0.505], ["C", 0.1667, 1.0, 0.505], ["C", 0.3333, 0.3333, 0.505], ["C", 0.5, 0.6667, 0.505], ["C", 0.5, 0.1667, 0.505], ["C", 0.6667, 0.5, 0.505], ["C", 0.8333, 0.8333, 0.505], ["C", 0.6667, 1.0, 0.505], ["C", 0.8333, 0.3333, 0.505], ["C", 0.0, 0.6667, 0.505], ["C", 0.0, 0.1667, 0.505], ["Si", 0.1667, 0.5, 0.4656], ["Si", 0.3333, 0.8333, 0.4656], ["Si", 0.1667, 1.0, 0.4656], ["Si", 0.3333, 0.3333, 0.4656], ["Si", 0.5, 0.6667, 0.4656], ["Si", 0.5, 0.1667, 0.4656], ["Si", 0.6667, 0.5, 0.4656], ["Si", 0.8333, 0.8333, 0.4656], ["Si", 0.6667, 1.0, 0.4656], ["Si", 0.8333, 0.3333, 0.4656], ["Si", 0.0, 0.6667, 0.4656], ["Si", 0.0, 0.1667, 0.4656], ["C", 0.1667, 0.6667, 0.4525], ["C", 0.3333, 0.0, 0.4525], ["C", 0.1667, 0.1667, 0.4525], ["C", 0.3333, 0.5, 0.4525], ["C", 0.5, 0.8333, 0.4525], ["C", 0.5, 0.3333, 0.4525], ["C", 0.6667, 0.6667, 0.4525], ["C", 0.8333, 0.0, 0.4525], ["C", 0.6667, 0.1667, 0.4525], ["C", 0.8333, 0.5, 0.4525], ["C", 0.0, 0.8333, 0.4525], ["C", 0.0, 0.3333, 0.4525], ["Si", 0.1667, 0.6667, 0.4132], ["Si", 0.3333, 0.0, 0.4132], ["Si", 0.1667, 0.1667, 0.4132], ["Si", 0.3333, 0.5, 0.4132], ["Si", 0.5, 0.8333, 0.4132], ["Si", 0.5, 0.3333, 0.4132], ["Si", 0.6667, 0.6667, 0.4132], ["Si", 0.8333, 0.0, 0.4132], ["Si", 0.6667, 0.1667, 0.4132], ["Si", 0.8333, 0.5, 0.4132], ["Si", 0.0, 0.8333, 0.4132], ["Si", 0.0, 0.3333, 0.4132], ["C", 1.0, 0.5, 0.4002], ["C", 0.1667, 0.8333, 0.4002], ["C", 0.0, 0.0, 0.4002], ["C", 0.1667, 0.3333, 0.4002], ["C", 0.3333, 0.6667, 0.4002], ["C", 0.3333, 0.1667, 0.4002], ["C", 0.5, 0.5, 0.4002], ["C", 0.6667, 0.8333, 0.4002], ["C", 0.5, 1.0, 0.4002], ["C", 0.6667, 0.3333, 0.4002], ["C", 0.8333, 0.6667, 0.4002], ["C", 0.8333, 0.1667, 0.4002], ["Si", 1.0, 0.5, 0.3608], ["Si", 0.1667, 0.8333, 0.3608], ["Si", 0.0, 0.0, 0.3608], ["Si", 0.1667, 0.3333, 0.3608], ["Si", 0.3333, 0.6667, 0.3608], ["Si", 0.3333, 0.1667, 0.3608], ["Si", 0.5, 0.5, 0.3608], ["Si", 0.6667, 0.8333, 0.3608], ["Si", 0.5, 1.0, 0.3608], ["Si", 0.6667, 0.3333, 0.3608], ["Si", 0.8333, 0.6667, 0.3608], ["Si", 0.8333, 0.1667, 0.3608], ["C", 0.1667, 0.6667, 0.3477], ["C", 0.3333, 0.0, 0.3477], ["C", 0.1667, 0.1667, 0.3477], ["C", 0.3333, 0.5, 0.3477], ["C", 0.5, 0.8333, 0.3477], ["C", 0.5, 0.3333, 0.3477], ["C", 0.6667, 0.6667, 0.3477], ["C", 0.8333, 0.0, 0.3477], ["C", 0.6667, 0.1667, 0.3477], ["C", 0.8333, 0.5, 0.3477], ["C", 0.0, 0.8333, 0.3477], ["C", 0.0, 0.3333, 0.3477], ["H", 0.1667, 0.6667, 0.3254], ["H", 0.3333, 0.0, 0.3254], ["H", 0.1667, 0.1667, 0.3254], ["H", 0.3333, 0.5, 0.3254], ["H", 0.5, 0.8333, 0.3254], ["H", 0.5, 0.3333, 0.3254], ["H", 0.6667, 0.6667, 0.3254], ["H", 0.8333, 0.0, 0.3254], ["H", 0.6667, 0.1667, 0.3254], ["H", 0.8333, 0.5, 0.3254], ["H", 0.0, 0.8333, 0.3254], ["H", 0.0, 0.3333, 0.3254], ["Si", 0.0031, 0.5056, 0.9998], ["Si", 0.1705, 0.8365, 0.0], ["Si", 0.9992, 0.0035, 0.9993], ["Si", 0.1704, 0.3364, 0.0006], ["Si", 0.3345, 0.6664, 0.0006], ["Si", 0.3351, 0.1689, 0.0001], ["Si", 0.5044, 0.5038, 0.999], ["Si", 0.6722, 0.8382, 0.0007], ["Si", 0.5027, 0.0038, 0.0012], ["Si", 0.6696, 0.334, 0.9993], ["Si", 0.8382, 0.6714, 0.9995], ["Si", 0.836, 0.1684, 0.9995], ["C", 0.1694, 0.67, 0.0133], ["C", 0.3356, 0.0029, 0.0134], ["C", 0.1677, 0.1678, 0.0128], ["C", 0.3374, 0.502, 0.0132], ["C", 0.5025, 0.8352, 0.013], ["C", 0.502, 0.3358, 0.0125], ["C", 0.6705, 0.6701, 0.0126], ["C", 0.8357, 0.0039, 0.0136], ["C", 0.6702, 0.1687, 0.013], ["C", 0.8354, 0.5034, 0.0127], ["C", 0.0033, 0.8376, 0.0125], ["C", 0.0017, 0.3364, 0.0126], ["Si", 0.1669, 0.6671, 0.0524], ["Si", 0.3335, 0.0005, 0.0526], ["Si", 0.1667, 0.1666, 0.0523], ["Si", 0.3343, 0.5002, 0.0524], ["Si", 0.5004, 0.8335, 0.0524], ["Si", 0.5003, 0.334, 0.052], ["Si", 0.6673, 0.667, 0.0521], ["Si", 0.8339, 0.0008, 0.0526], ["Si", 0.6676, 0.1672, 0.0523], ["Si", 0.8336, 0.5007, 0.052], ["Si", 0.0004, 0.834, 0.0521], ["Si", 0.9999, 0.3338, 0.0521], ["C", 0.1667, 0.5, 0.0654], ["C", 0.3333, 0.8333, 0.0654], ["C", 0.1667, 1.0, 0.0654], ["C", 0.3333, 0.3333, 0.0654], ["C", 0.5, 0.6667, 0.0654], ["C", 0.5, 0.1667, 0.0654], ["C", 0.6667, 0.5, 0.0654], ["C", 0.8333, 0.8333, 0.0654], ["C", 0.6667, 1.0, 0.0654], ["C", 0.8333, 0.3333, 0.0654], ["C", 0.0, 0.6667, 0.0654], ["C", 0.0, 0.1667, 0.0654], ["Si", 0.1667, 0.5, 0.1048], ["Si", 0.3333, 0.8333, 0.1048], ["Si", 0.1667, 1.0, 0.1048], ["Si", 0.3333, 0.3333, 0.1048], ["Si", 0.5, 0.6667, 0.1048], ["Si", 0.5, 0.1667, 0.1048], ["Si", 0.6667, 0.5, 0.1048], ["Si", 0.8333, 0.8333, 0.1048], ["Si", 0.6667, 1.0, 0.1048], ["Si", 0.8333, 0.3333, 0.1048], ["Si", 0.0, 0.6667, 0.1048], ["Si", 0.0, 0.1667, 0.1048], ["C", 0.1667, 0.6667, 0.1179], ["C", 0.3333, 0.0, 0.1179], ["C", 0.1667, 0.1667, 0.1179], ["C", 0.3333, 0.5, 0.1179], ["C", 0.5, 0.8333, 0.1179], ["C", 0.5, 0.3333, 0.1179], ["C", 0.6667, 0.6667, 0.1179], ["C", 0.8333, 0.0, 0.1179], ["C", 0.6667, 0.1667, 0.1179], ["C", 0.8333, 0.5, 0.1179], ["C", 0.0, 0.8333, 0.1179], ["C", 0.0, 0.3333, 0.1179], ["Si", 0.1667, 0.6667, 0.1572], ["Si", 0.3333, 0.0, 0.1572], ["Si", 0.1667, 0.1667, 0.1572], ["Si", 0.3333, 0.5, 0.1572], ["Si", 0.5, 0.8333, 0.1572], ["Si", 0.5, 0.3333, 0.1572], ["Si", 0.6667, 0.6667, 0.1572], ["Si", 0.8333, 0.0, 0.1572], ["Si", 0.6667, 0.1667, 0.1572], ["Si", 0.8333, 0.5, 0.1572], ["Si", 0.0, 0.8333, 0.1572], ["Si", 0.0, 0.3333, 0.1572], ["C", 1.0, 0.5, 0.1702], ["C", 0.1667, 0.8333, 0.1702], ["C", 0.0, 0.0, 0.1702], ["C", 0.1667, 0.3333, 0.1702], ["C", 0.3333, 0.6667, 0.1702], ["C", 0.3333, 0.1667, 0.1702], ["C", 0.5, 0.5, 0.1702], ["C", 0.6667, 0.8333, 0.1702], ["C", 0.5, 1.0, 0.1702], ["C", 0.6667, 0.3333, 0.1702], ["C", 0.8333, 0.6667, 0.1702], ["C", 0.8333, 0.1667, 0.1702], ["Si", 1.0, 0.5, 0.2096], ["Si", 0.1667, 0.8333, 0.2096], ["Si", 0.0, 0.0, 0.2096], ["Si", 0.1667, 0.3333, 0.2096], ["Si", 0.3333, 0.6667, 0.2096], ["Si", 0.3333, 0.1667, 0.2096], ["Si", 0.5, 0.5, 0.2096], ["Si", 0.6667, 0.8333, 0.2096], ["Si", 0.5, 1.0, 0.2096], ["Si", 0.6667, 0.3333, 0.2096], ["Si", 0.8333, 0.6667, 0.2096], ["Si", 0.8333, 0.1667, 0.2096], ["C", 0.1667, 0.6667, 0.2228], ["C", 0.3333, 0.0, 0.2228], ["C", 0.1667, 0.1667, 0.2228], ["C", 0.3333, 0.5, 0.2228], ["C", 0.5, 0.8333, 0.2228], ["C", 0.5, 0.3333, 0.2228], ["C", 0.6667, 0.6667, 0.2228], ["C", 0.8333, 0.0, 0.2228], ["C", 0.6667, 0.1667, 0.2228], ["C", 0.8333, 0.5, 0.2228], ["C", 0.0, 0.8333, 0.2228], ["C", 0.0, 0.3333, 0.2228], ["H", 0.1667, 0.6667, 0.245], ["H", 0.3333, 0.0, 0.245], ["H", 0.1667, 0.1667, 0.245], ["H", 0.3333, 0.5, 0.245], ["H", 0.5, 0.8333, 0.245], ["H", 0.5, 0.3333, 0.245], ["H", 0.6667, 0.6667, 0.245], ["H", 0.8333, 0.0, 0.245], ["H", 0.6667, 0.1667, 0.245], ["H", 0.8333, 0.5, 0.245], ["H", 0.0, 0.8333, 0.245], ["H", 0.0, 0.3333, 0.245], ["O", 0.3279, 0.8268, 0.9214], ["Zn", 0.0041, 0.8885, 0.7292], ["O", 0.4434, 0.989, 0.7367], ["Zn", 0.4628, 0.3165, 0.6805], ["O", 0.3577, 0.3479, 0.6504], ["Zn", 0.0204, 0.7902, 0.8362], ["O", 0.8242, 0.849, 0.6509], ["Zn", 0.3334, 0.0488, 0.7179], ["O", 0.9481, 0.0084, 0.7057], ["Zr", 0.36, 0.022, 0.9371], ["O", 0.9211, 0.8175, 0.8047], ["Zn", 0.7196, 0.6961, 0.8192], ["Zn", 0.235, 0.1838, 0.8412], ["O", 0.6544, 0.4391, 0.6951], ["Zn", 0.68, 0.1854, 0.6432], ["Zn", 0.2355, 0.2421, 0.942], ["Zn", 0.4513, 0.8183, 0.8914], ["O", 0.8206, 0.2043, 0.7462], ["O", 0.9832, 0.0, 0.9652], ["Zn", 0.2404, 0.2337, 0.7452], ["O", 0.6729, 0.3283, 0.9659], ["O", 0.3297, 0.1598, 0.9656], ["Zn", 0.175, 0.1897, 0.6286], ["O", 0.8309, 0.6686, 0.6063], ["Zn", 0.7512, 0.1294, 0.7863], ["Zn", 0.8404, 0.4949, 0.6796], ["O", 0.3171, 0.3089, 0.9041], ["Zn", 0.1699, 0.5779, 0.8502], ["Zn", 0.6385, 0.0579, 0.7301], ["O", 0.487, 0.9623, 0.8641], ["O", 0.6003, 0.8257, 0.9171], ["O", 0.6541, 0.5472, 0.9126], ["Zn", 0.6648, 0.6929, 0.6297], ["O", 0.5231, 0.6317, 0.7247], ["O", 0.6847, 0.0137, 0.6509], ["Zn", 0.925, 0.4154, 0.745], ["O", 0.678, 0.8496, 0.9662], ["O", 0.8485, 0.1823, 0.6052], ["O", 0.6431, 0.9083, 0.7086], ["O", 0.3222, 0.6838, 0.7663], ["Zn", 0.0255, 0.2906, 0.83], ["O", 0.1934, 0.4749, 0.817], ["Zn", 0.9638, 0.1495, 0.7342], ["O", 0.5047, 0.6838, 0.6538], ["O", 0.0482, 0.2416, 0.6654], ["O", 0.0122, 0.5126, 0.9657], ["O", 0.1708, 0.842, 0.6056], ["Zn", 0.1759, 0.6459, 0.9408], ["Zn", 0.9641, 0.288, 0.8916], ["Zn", 0.8548, 0.4813, 0.8639], ["Zr", 0.3353, 0.0112, 0.6341], ["Zr", 0.1098, 0.4299, 0.689], ["Zn", 0.6974, 0.8203, 0.7386], ["O", 0.0873, 0.1999, 0.8613], ["Zn", 0.3541, 0.452, 0.8023], ["O", 0.4985, 0.184, 0.6537], ["Zn", 0.6595, 0.567, 0.721], ["O", 0.9798, 0.4025, 0.8588], ["Zn", 0.4947, 0.6732, 0.8493], ["O", 0.1075, 0.4638, 0.9157], ["O", 0.0265, 0.1675, 0.9187], ["Zn", 0.5116, 0.7778, 0.782], ["O", 0.8462, 0.3685, 0.6505], ["O", 0.5125, 0.5177, 0.6052], ["O", 0.9321, 0.6778, 0.8692], ["O", 0.3661, 0.3964, 0.7659], ["Zn", 0.1628, 0.7486, 0.6832], ["Zr", 0.0775, 0.0516, 0.8914], ["O", 0.1777, 0.7402, 0.8291], ["O", 0.9581, 0.4606, 0.7062], ["O", 0.497, 0.0038, 0.9668], ["Zn", 0.4972, 0.3409, 0.6239], ["O", 0.3325, 0.1666, 0.6036], ["O", 0.0115, 0.5117, 0.6036], ["O", 0.6525, 0.3281, 0.8634], ["Zn", 0.2886, 0.7835, 0.7358], ["O", 0.1672, 0.0224, 0.6528], ["Zn", 0.5089, 0.8479, 0.6325], ["O", 0.7005, 0.924, 0.7728], ["Zn", 0.7824, 0.7043, 0.8865], ["O", 0.6294, 0.1925, 0.8019], ["Zn", 0.828, 0.0048, 0.6242], ["O", 0.173, 0.5205, 0.6509], ["Zn", 0.4774, 0.7222, 0.6917], ["Zn", 0.0083, 0.3422, 0.9484], ["Zn", 0.9891, 0.8367, 0.6389], ["Zn", 0.0103, 0.8516, 0.947], ["Zr", 0.6, 0.3303, 0.8213], ["Zn", 0.8777, 0.6538, 0.777], ["Zn", 0.1742, 0.6731, 0.6274], ["O", 0.8451, 0.6785, 0.9648], ["Zn", 0.488, 0.8347, 0.9493], ["Zn", 0.3076, 0.9152, 0.85], ["O", 0.3353, 0.6649, 0.9665], ["O", 0.8882, 0.8916, 0.9084], ["Zr", 0.8136, 0.0092, 0.9327], ["O", 0.1719, 0.9923, 0.9201], ["O", 0.4884, 0.0009, 0.6056], ["O", 0.1738, 0.9914, 0.8561], ["O", 0.8173, 0.7213, 0.7435], ["Zn", 0.1227, 0.124, 0.6829], ["O", 0.006, 0.017, 0.6056], ["O", 0.0614, 0.0575, 0.7566], ["Zn", 0.6195, 0.14, 0.8835], ["O", 0.9933, 0.565, 0.7711], ["Zn", 0.3442, 0.5155, 0.6338], ["O", 0.1739, 0.8394, 0.9656], ["O", 0.1706, 0.3424, 0.6054], ["O", 0.3388, 0.6206, 0.874], ["O", 0.8432, 0.1638, 0.9649], ["Zn", 0.7043, 0.4916, 0.9475], ["Zn", 0.9329, 0.9919, 0.7891], ["O", 0.6626, 0.8406, 0.6034], ["O", 0.7739, 0.1313, 0.904], ["Zn", 0.8486, 0.5098, 0.6238], ["Zn", 0.1604, 0.6114, 0.7935], ["O", 0.6873, 0.7339, 0.8566], ["O", 0.3412, 0.6782, 0.6052], ["O", 0.7319, 0.5236, 0.8071], ["O", 0.3005, 0.1964, 0.7074], ["O", 0.3211, 0.8439, 0.6548], ["O", 0.9192, 0.148, 0.8043], ["O", 0.4945, 0.167, 0.9107], ["O", 0.2703, 0.6482, 0.7041], ["O", 0.1573, 0.8494, 0.7176], ["Zn", 0.5882, 0.6588, 0.9372], ["Zn", 0.5187, 0.3517, 0.8989], ["Zn", 0.2636, 0.4516, 0.8981], ["Zn", 0.0032, 0.3433, 0.6299], ["O", 0.9949, 0.6725, 0.6579], ["Zn", 0.7857, 0.9582, 0.6791], ["O", 0.1457, 0.3489, 0.7256], ["O", 0.1712, 0.3372, 0.9668], ["O", 0.5162, 0.5086, 0.9648], ["Zn", 0.3331, 0.527, 0.7426], ["O", 0.6648, 0.3455, 0.6052], ["O", 0.4017, 0.3135, 0.8239], ["O", 0.5159, 0.6525, 0.8102]]}, "structure_after_r2scan": {"lattice_angstrom": [[9.228, 5.328, 0.0], [-9.228, 5.328, 0.0], [0.0, 0.0, 48.041]], "sites_fractional": [["Si", 0.0023, 0.5017, 0.5692], ["Si", 0.1655, 0.8333, 0.5707], ["Si", 0.0001, 0.0022, 0.5711], ["Si", 0.1681, 0.3346, 0.5705], ["Si", 0.3353, 0.6684, 0.5707], ["Si", 0.3316, 0.1647, 0.5693], ["Si", 0.5017, 0.5029, 0.5706], ["Si", 0.6652, 0.8341, 0.5694], ["Si", 0.4978, 0.9989, 0.5711], ["Si", 0.6666, 0.3343, 0.5711], ["Si", 0.8332, 0.6673, 0.5713], ["Si", 0.8344, 0.1683, 0.5708], ["C", 0.1684, 0.6686, 0.5573], ["C", 0.3323, 0.999, 0.5572], ["C", 0.1664, 0.1674, 0.5573], ["C", 0.3345, 0.5012, 0.5577], ["C", 0.4994, 0.8346, 0.5571], ["C", 0.4997, 0.334, 0.5578], ["C", 0.6678, 0.6676, 0.5574], ["C", 0.8336, 0.0013, 0.5575], ["C", 0.6659, 0.1669, 0.5584], ["C", 0.8335, 0.5007, 0.5577], ["C", 0.9993, 0.8342, 0.5582], ["C", 0.0011, 0.3341, 0.5573], ["Si", 0.1673, 0.6673, 0.5181], ["Si", 0.3331, 0.9994, 0.518], ["Si", 0.1663, 0.1666, 0.5181], ["Si", 0.3335, 0.5002, 0.5183], ["Si", 0.4996, 0.8336, 0.5181], ["Si", 0.5, 0.3335, 0.5182], ["Si", 0.667, 0.6666, 0.5181], ["Si", 0.8335, 0.0003, 0.5182], ["Si", 0.6664, 0.1665, 0.5186], ["Si", 0.8331, 0.5001, 0.5182], ["Si", 0.9996, 0.8334, 0.5185], ["Si", 0.0002, 0.3332, 0.5181], ["C", 0.1667, 0.5, 0.505], ["C", 0.3333, 0.8333, 0.505], ["C", 0.1667, 1.0, 0.505], ["C", 0.3333, 0.3333, 0.505], ["C", 0.5, 0.6667, 0.505], ["C", 0.5, 0.1667, 0.505], ["C", 0.6667, 0.5, 0.505], ["C", 0.8333, 0.8333, 0.505], ["C", 0.6667, 1.0, 0.505], ["C", 0.8333, 0.3333, 0.505], ["C", 0.0, 0.6667, 0.505], ["C", 0.0, 0.1667, 0.505], ["Si", 0.1667, 0.5, 0.4656], ["Si", 0.3333, 0.8333, 0.4656], ["Si", 0.1667, 1.0, 0.4656], ["Si", 0.3333, 0.3333, 0.4656], ["Si", 0.5, 0.6667, 0.4656], ["Si", 0.5, 0.1667, 0.4656], ["Si", 0.6667, 0.5, 0.4656], ["Si", 0.8333, 0.8333, 0.4656], ["Si", 0.6667, 1.0, 0.4656], ["Si", 0.8333, 0.3333, 0.4656], ["Si", 0.0, 0.6667, 0.4656], ["Si", 0.0, 0.1667, 0.4656], ["C", 0.1667, 0.6667, 0.4525], ["C", 0.3333, 0.0, 0.4525], ["C", 0.1667, 0.1667, 0.4525], ["C", 0.3333, 0.5, 0.4525], ["C", 0.5, 0.8333, 0.4525], ["C", 0.5, 0.3333, 0.4525], ["C", 0.6667, 0.6667, 0.4525], ["C", 0.8333, 0.0, 0.4525], ["C", 0.6667, 0.1667, 0.4525], ["C", 0.8333, 0.5, 0.4525], ["C", 0.0, 0.8333, 0.4525], ["C", 0.0, 0.3333, 0.4525], ["Si", 0.1667, 0.6667, 0.4132], ["Si", 0.3333, 0.0, 0.4132], ["Si", 0.1667, 0.1667, 0.4132], ["Si", 0.3333, 0.5, 0.4132], ["Si", 0.5, 0.8333, 0.4132], ["Si", 0.5, 0.3333, 0.4132], ["Si", 0.6667, 0.6667, 0.4132], ["Si", 0.8333, 0.0, 0.4132], ["Si", 0.6667, 0.1667, 0.4132], ["Si", 0.8333, 0.5, 0.4132], ["Si", 0.0, 0.8333, 0.4132], ["Si", 0.0, 0.3333, 0.4132], ["C", 1.0, 0.5, 0.4002], ["C", 0.1667, 0.8333, 0.4002], ["C", 0.0, 0.0, 0.4002], ["C", 0.1667, 0.3333, 0.4002], ["C", 0.3333, 0.6667, 0.4002], ["C", 0.3333, 0.1667, 0.4002], ["C", 0.5, 0.5, 0.4002], ["C", 0.6667, 0.8333, 0.4002], ["C", 0.5, 1.0, 0.4002], ["C", 0.6667, 0.3333, 0.4002], ["C", 0.8333, 0.6667, 0.4002], ["C", 0.8333, 0.1667, 0.4002], ["Si", 1.0, 0.5, 0.3608], ["Si", 0.1667, 0.8333, 0.3608], ["Si", 0.0, 0.0, 0.3608], ["Si", 0.1667, 0.3333, 0.3608], ["Si", 0.3333, 0.6667, 0.3608], ["Si", 0.3333, 0.1667, 0.3608], ["Si", 0.5, 0.5, 0.3608], ["Si", 0.6667, 0.8333, 0.3608], ["Si", 0.5, 1.0, 0.3608], ["Si", 0.6667, 0.3333, 0.3608], ["Si", 0.8333, 0.6667, 0.3608], ["Si", 0.8333, 0.1667, 0.3608], ["C", 0.1667, 0.6667, 0.3477], ["C", 0.3333, 0.0, 0.3477], ["C", 0.1667, 0.1667, 0.3477], ["C", 0.3333, 0.5, 0.3477], ["C", 0.5, 0.8333, 0.3477], ["C", 0.5, 0.3333, 0.3477], ["C", 0.6667, 0.6667, 0.3477], ["C", 0.8333, 0.0, 0.3477], ["C", 0.6667, 0.1667, 0.3477], ["C", 0.8333, 0.5, 0.3477], ["C", 0.0, 0.8333, 0.3477], ["C", 0.0, 0.3333, 0.3477], ["H", 0.1667, 0.6667, 0.3254], ["H", 0.3333, 0.0, 0.3254], ["H", 0.1667, 0.1667, 0.3254], ["H", 0.3333, 0.5, 0.3254], ["H", 0.5, 0.8333, 0.3254], ["H", 0.5, 0.3333, 0.3254], ["H", 0.6667, 0.6667, 0.3254], ["H", 0.8333, 0.0, 0.3254], ["H", 0.6667, 0.1667, 0.3254], ["H", 0.8333, 0.5, 0.3254], ["H", 0.0, 0.8333, 0.3254], ["H", 0.0, 0.3333, 0.3254], ["Si", 0.9996, 0.5022, 0.0001], ["Si", 0.1675, 0.8325, 0.0004], ["Si", 0.9982, 0.0009, 0.9996], ["Si", 0.1674, 0.3333, 0.0003], ["Si", 0.3312, 0.6622, 0.0006], ["Si", 0.3329, 0.1652, 0.0], ["Si", 0.5011, 0.4997, 0.9994], ["Si", 0.6691, 0.8348, 0.0005], ["Si", 0.4993, 0.0001, 0.0009], ["Si", 0.6671, 0.3301, 0.9992], ["Si", 0.8346, 0.6676, 0.9997], ["Si", 0.832, 0.1632, 0.9993], ["C", 0.1669, 0.6665, 0.0134], ["C", 0.3332, 0.9997, 0.0134], ["C", 0.1663, 0.1658, 0.0128], ["C", 0.3344, 0.4984, 0.0131], ["C", 0.4997, 0.832, 0.0128], ["C", 0.5, 0.3322, 0.0124], ["C", 0.6676, 0.6672, 0.0126], ["C", 0.8336, 0.0001, 0.0133], ["C", 0.6673, 0.1648, 0.0128], ["C", 0.8323, 0.5001, 0.0127], ["C", 0.0006, 0.8344, 0.0125], ["C", 0.9985, 0.3328, 0.0124], ["Si", 0.1666, 0.6666, 0.0525], ["Si", 0.3332, 0.0, 0.0526], ["Si", 0.1666, 0.1664, 0.0522], ["Si", 0.3337, 0.4995, 0.0524], ["Si", 0.5, 0.833, 0.0524], ["Si", 0.4999, 0.3332, 0.052], ["Si", 0.6668, 0.6666, 0.0522], ["Si", 0.8335, 0.0002, 0.0525], ["Si", 0.667, 0.1665, 0.0522], ["Si", 0.833, 0.5, 0.0521], ["Si", 0.9999, 0.8335, 0.0522], ["Si", 0.9993, 0.333, 0.0521], ["C", 0.1667, 0.5, 0.0654], ["C", 0.3333, 0.8333, 0.0654], ["C", 0.1667, 1.0, 0.0654], ["C", 0.3333, 0.3333, 0.0654], ["C", 0.5, 0.6667, 0.0654], ["C", 0.5, 0.1667, 0.0654], ["C", 0.6667, 0.5, 0.0654], ["C", 0.8333, 0.8333, 0.0654], ["C", 0.6667, 1.0, 0.0654], ["C", 0.8333, 0.3333, 0.0654], ["C", 0.0, 0.6667, 0.0654], ["C", 0.0, 0.1667, 0.0654], ["Si", 0.1667, 0.5, 0.1048], ["Si", 0.3333, 0.8333, 0.1048], ["Si", 0.1667, 1.0, 0.1048], ["Si", 0.3333, 0.3333, 0.1048], ["Si", 0.5, 0.6667, 0.1048], ["Si", 0.5, 0.1667, 0.1048], ["Si", 0.6667, 0.5, 0.1048], ["Si", 0.8333, 0.8333, 0.1048], ["Si", 0.6667, 1.0, 0.1048], ["Si", 0.8333, 0.3333, 0.1048], ["Si", 0.0, 0.6667, 0.1048], ["Si", 0.0, 0.1667, 0.1048], ["C", 0.1667, 0.6667, 0.1179], ["C", 0.3333, 0.0, 0.1179], ["C", 0.1667, 0.1667, 0.1179], ["C", 0.3333, 0.5, 0.1179], ["C", 0.5, 0.8333, 0.1179], ["C", 0.5, 0.3333, 0.1179], ["C", 0.6667, 0.6667, 0.1179], ["C", 0.8333, 0.0, 0.1179], ["C", 0.6667, 0.1667, 0.1179], ["C", 0.8333, 0.5, 0.1179], ["C", 0.0, 0.8333, 0.1179], ["C", 0.0, 0.3333, 0.1179], ["Si", 0.1667, 0.6667, 0.1572], ["Si", 0.3333, 0.0, 0.1572], ["Si", 0.1667, 0.1667, 0.1572], ["Si", 0.3333, 0.5, 0.1572], ["Si", 0.5, 0.8333, 0.1572], ["Si", 0.5, 0.3333, 0.1572], ["Si", 0.6667, 0.6667, 0.1572], ["Si", 0.8333, 0.0, 0.1572], ["Si", 0.6667, 0.1667, 0.1572], ["Si", 0.8333, 0.5, 0.1572], ["Si", 0.0, 0.8333, 0.1572], ["Si", 0.0, 0.3333, 0.1572], ["C", 1.0, 0.5, 0.1702], ["C", 0.1667, 0.8333, 0.1702], ["C", 0.0, 0.0, 0.1702], ["C", 0.1667, 0.3333, 0.1702], ["C", 0.3333, 0.6667, 0.1702], ["C", 0.3333, 0.1667, 0.1702], ["C", 0.5, 0.5, 0.1702], ["C", 0.6667, 0.8333, 0.1702], ["C", 0.5, 1.0, 0.1702], ["C", 0.6667, 0.3333, 0.1702], ["C", 0.8333, 0.6667, 0.1702], ["C", 0.8333, 0.1667, 0.1702], ["Si", 1.0, 0.5, 0.2096], ["Si", 0.1667, 0.8333, 0.2096], ["Si", 0.0, 0.0, 0.2096], ["Si", 0.1667, 0.3333, 0.2096], ["Si", 0.3333, 0.6667, 0.2096], ["Si", 0.3333, 0.1667, 0.2096], ["Si", 0.5, 0.5, 0.2096], ["Si", 0.6667, 0.8333, 0.2096], ["Si", 0.5, 1.0, 0.2096], ["Si", 0.6667, 0.3333, 0.2096], ["Si", 0.8333, 0.6667, 0.2096], ["Si", 0.8333, 0.1667, 0.2096], ["C", 0.1667, 0.6667, 0.2228], ["C", 0.3333, 0.0, 0.2228], ["C", 0.1667, 0.1667, 0.2228], ["C", 0.3333, 0.5, 0.2228], ["C", 0.5, 0.8333, 0.2228], ["C", 0.5, 0.3333, 0.2228], ["C", 0.6667, 0.6667, 0.2228], ["C", 0.8333, 0.0, 0.2228], ["C", 0.6667, 0.1667, 0.2228], ["C", 0.8333, 0.5, 0.2228], ["C", 0.0, 0.8333, 0.2228], ["C", 0.0, 0.3333, 0.2228], ["H", 0.1667, 0.6667, 0.245], ["H", 0.3333, 0.0, 0.245], ["H", 0.1667, 0.1667, 0.245], ["H", 0.3333, 0.5, 0.245], ["H", 0.5, 0.8333, 0.245], ["H", 0.5, 0.3333, 0.245], ["H", 0.6667, 0.6667, 0.245], ["H", 0.8333, 0.0, 0.245], ["H", 0.6667, 0.1667, 0.245], ["H", 0.8333, 0.5, 0.245], ["H", 0.0, 0.8333, 0.245], ["H", 0.0, 0.3333, 0.245], ["O", 0.3132, 0.8119, 0.9214], ["Zn", 0.9776, 0.8523, 0.7283], ["O", 0.4182, 0.9507, 0.7353], ["Zn", 0.4436, 0.2877, 0.68], ["O", 0.3502, 0.3315, 0.6499], ["Zn", 0.9933, 0.7531, 0.836], ["O", 0.8176, 0.833, 0.6499], ["Zn", 0.308, 0.0122, 0.7171], ["O", 0.929, 0.9766, 0.7049], ["Zr", 0.3464, 0.0075, 0.9375], ["O", 0.8927, 0.7772, 0.8045], ["Zn", 0.6893, 0.6541, 0.8186], ["Zn", 0.204, 0.1347, 0.8375], ["O", 0.6354, 0.4118, 0.6945], ["Zn", 0.6772, 0.1722, 0.6433], ["Zn", 0.1818, 0.1888, 0.9447], ["Zn", 0.4266, 0.7877, 0.8915], ["O", 0.7964, 0.1646, 0.7453], ["O", 0.9911, 0.0019, 0.965], ["Zn", 0.2147, 0.1973, 0.7441], ["O", 0.6701, 0.3221, 0.9657], ["O", 0.3234, 0.1505, 0.9655], ["Zn", 0.1671, 0.1774, 0.6286], ["O", 0.8307, 0.6627, 0.606], ["Zn", 0.7232, 0.0836, 0.7853], ["Zn", 0.824, 0.4743, 0.6797], ["O", 0.2796, 0.2724, 0.9053], ["Zn", 0.1448, 0.5397, 0.8503], ["Zn", 0.6138, 0.0213, 0.7293], ["O", 0.4602, 0.9282, 0.8634], ["O", 0.5794, 0.8022, 0.9168], ["O", 0.6313, 0.5247, 0.9129], ["Zn", 0.6589, 0.6798, 0.6285], ["O", 0.4937, 0.5956, 0.7244], ["O", 0.6757, 0.9972, 0.651], ["Zn", 0.9001, 0.3764, 0.7444], ["O", 0.6732, 0.8455, 0.9658], ["O", 0.842, 0.1718, 0.6049], ["O", 0.6224, 0.8729, 0.7082], ["O", 0.2897, 0.6444, 0.7658], ["Zn", 0.9946, 0.2505, 0.8303], ["O", 0.1632, 0.4347, 0.8168], ["Zn", 0.9412, 0.1151, 0.7331], ["O", 0.4967, 0.6684, 0.6533], ["O", 0.0348, 0.2122, 0.6633], ["O", 0.0048, 0.5082, 0.966], ["O", 0.1653, 0.8324, 0.6052], ["Zn", 0.1662, 0.6371, 0.9418], ["Zn", 0.9292, 0.2724, 0.894], ["Zn", 0.823, 0.4454, 0.8614], ["Zr", 0.3288, 0.9971, 0.6336], ["Zr", 0.0769, 0.3947, 0.6863], ["Zn", 0.6671, 0.7815, 0.7388], ["O", 0.0706, 0.1662, 0.8587], ["Zn", 0.323, 0.4105, 0.8017], ["O", 0.4932, 0.1681, 0.6532], ["Zn", 0.6306, 0.5326, 0.7206], ["O", 0.9526, 0.3673, 0.8586], ["Zn", 0.4663, 0.632, 0.8498], ["O", 0.0824, 0.4469, 0.9156], ["O", 0.001, 0.1499, 0.9172], ["Zn", 0.4769, 0.7332, 0.7821], ["O", 0.8481, 0.3517, 0.6514], ["O", 0.508, 0.5077, 0.6051], ["O", 0.9006, 0.6393, 0.8686], ["O", 0.3324, 0.3621, 0.7646], ["Zn", 0.1464, 0.7213, 0.6818], ["Zr", 0.064, 0.0375, 0.8908], ["O", 0.15, 0.7016, 0.8292], ["O", 0.9325, 0.4289, 0.7065], ["O", 0.4897, 0.9963, 0.9664], ["Zn", 0.4931, 0.3291, 0.6236], ["O", 0.3284, 0.1565, 0.6037], ["O", 0.0083, 0.5053, 0.6035], ["O", 0.6317, 0.2837, 0.8579], ["Zn", 0.2623, 0.746, 0.7348], ["O", 0.1584, 0.0036, 0.6521], ["Zn", 0.5042, 0.8343, 0.6315], ["O", 0.6672, 0.8781, 0.7733], ["Zn", 0.7639, 0.6839, 0.8865], ["O", 0.5978, 0.1484, 0.7974], ["Zn", 0.8249, 0.9961, 0.6247], ["O", 0.1628, 0.5002, 0.6503], ["Zn", 0.4527, 0.6898, 0.6909], ["Zn", 0.9953, 0.3351, 0.9497], ["Zn", 0.9818, 0.8217, 0.6365], ["Zn", 0.0012, 0.8397, 0.9474], ["Zr", 0.5697, 0.2852, 0.8175], ["Zn", 0.8478, 0.6134, 0.7762], ["Zn", 0.1738, 0.6609, 0.6265], ["O", 0.8387, 0.6735, 0.9649], ["Zn", 0.4797, 0.8263, 0.9497], ["Zn", 0.2777, 0.8758, 0.8506], ["O", 0.329, 0.6556, 0.9665], ["O", 0.8701, 0.8756, 0.9071], ["Zr", 0.7942, 0.9936, 0.9317], ["O", 0.1551, 0.9761, 0.9206], ["O", 0.4836, 0.9918, 0.6054], ["O", 0.1452, 0.9519, 0.8562], ["O", 0.7913, 0.6866, 0.7429], ["Zn", 0.102, 0.0918, 0.6822], ["O", 0.0021, 0.0101, 0.6054], ["O", 0.0358, 0.0215, 0.7563], ["Zn", 0.5894, 0.1115, 0.8817], ["O", 0.96, 0.5196, 0.7719], ["Zn", 0.338, 0.5002, 0.6333], ["O", 0.1688, 0.8326, 0.9659], ["O", 0.1692, 0.3352, 0.6049], ["O", 0.3135, 0.5864, 0.8747], ["O", 0.8356, 0.1537, 0.9645], ["Zn", 0.6944, 0.4863, 0.9486], ["Zn", 0.9096, 0.9537, 0.7892], ["O", 0.6597, 0.8332, 0.6033], ["O", 0.7421, 0.1067, 0.9043], ["Zn", 0.8479, 0.5011, 0.6247], ["Zn", 0.1298, 0.5693, 0.7933], ["O", 0.6599, 0.6958, 0.856], ["O", 0.3394, 0.6705, 0.6049], ["O", 0.6972, 0.4832, 0.8044], ["O", 0.2814, 0.1644, 0.7071], ["O", 0.307, 0.8247, 0.6544], ["O", 0.8893, 0.1053, 0.8047], ["O", 0.4742, 0.1486, 0.9095], ["O", 0.2452, 0.6143, 0.7029], ["O", 0.1322, 0.8147, 0.7169], ["Zn", 0.5659, 0.6402, 0.9367], ["Zn", 0.4833, 0.3294, 0.9045], ["Zn", 0.2314, 0.4182, 0.9], ["Zn", 0.9996, 0.3337, 0.6266], ["O", 0.9753, 0.651, 0.6574], ["Zn", 0.7637, 0.9242, 0.6786], ["O", 0.1176, 0.3136, 0.7229], ["O", 0.1639, 0.331, 0.9662], ["O", 0.513, 0.5021, 0.9652], ["Zn", 0.2977, 0.4883, 0.7404], ["O", 0.6656, 0.3417, 0.6056], ["O", 0.3695, 0.2637, 0.82], ["O", 0.4838, 0.6098, 0.8105]]}, "definitions": "The barrier for holes is the channel's valence edge less the insulator's, and that for electrons is the insulator's conduction edge less the channel's. By our own rule, the glass's valence edge passes over one filled level for every 20 anions, which in oxides usually puts it 0.2 to 0.7 eV under the highest, and with nitrogen can put it further. Its conduction edge passes over up to as many empty levels that are spread over fewer than ten atoms.", "run_times": ["r²SCAN and HSE06 on the channel's crystal (8 atoms): 8 s on 16 vCPUs (Intel Xeon).", "melt, quench and vibrations of the glass with PET-MAD, 6 runs (134 atoms): 2,871 to 3,085 s each on 4 vCPUs (AMD EPYC).", "r²SCAN relaxation of the glass in the DFT code, 6 runs (134 atoms): 192 to 820 s each on 16 vCPUs (AMD EPYC, Intel Xeon).", "levels of the glass in the DFT code, once with HSE06 and twice with dielectric-dependent PBE0, 6 runs (134 atoms): 472 to 1,155 s each on 16 vCPUs (AMD EPYC, Intel Xeon).", "melt and quench of the insulator on the channel with PET-MAD, 10 runs (306 atoms): 1,119 to 6,105 s each on 16 vCPUs (AMD EPYC, Intel Xeon).", "r²SCAN relaxation of the stack in the DFT code, 10 runs (402 atoms): 207 to 806 s each on 16 vCPUs (AMD EPYC, Intel Xeon)."]}